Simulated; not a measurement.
{"series": "Ti(CH3CH(CH2)CH3)CpCl2* (CH3CH(CH2)CH3 is isobutyl, C4H9) (Cp is cyclopentadienyl, C5H5), on the clean faces of conductors", "what_changes": "the face", "about": "These values are gathered from the members' own records, and the series may have further members that aren't given here. A pair of members is compared in the methods that have both. The methods disagree on it if two put it in opposite orders, each by more than any stated margin, and it's otherwise too close to tell if one is within that margin. Signs are counted likewise. A percentage is null where the mean size is within the margin. Agreement between methods doesn't show that they're right.", "quantities": [{"quantity": "the energy of Ti(solid) + 9 CH4(g) + 2 HCl(g) → Ti(CH3CH(CH2)CH3)CpCl2* + 12 H2(g), in eV", "methods_and_checks": ["Plane-wave PAW DFT. rev-vdW-DF2 made the structures and vibrations, from starts that learned potentials proposed, and r²SCAN+rVV10, optB88-vdW and RPBE are single points on those structures. optB88-vdW is close kin to rev-vdW-DF2, so their agreement shows little, and RPBE has no dispersion, so it binds large fragments too weakly. A star marks what is adsorbed. Each fragment is alone in its cell on a clean face, where a film that grows is crowded and rough. Energies are electronic, with no zero-point energy unless they say so. Against 9 binding energies of H, O and small molecules on Ru, Rh and Ir, derived from measurements, the mean absolute error was 0.33 eV (29% of the mean size) in rev-vdW-DF2, 0.49 (43%) in r²SCAN+rVV10, 0.33 (29%) in optB88-vdW and 0.29 (25%) in RPBE. In rev-vdW-DF2, all of them were too strong. RPBE's error is mostly that of NH₃ and two alkanes, which it binds too weakly or not at all. In rev-vdW-DF2, 7 differences between them of over 0.2 eV (0.61 on average) were 25% off, and 100% had the right sign. So rev-vdW-DF2 missed our pass mark (0.2 eV and 25%, with differences under 50% off and 85% right in sign). Trends between faces are barely tested. No measured case had a halogen, a precursor or a large ligand, or was on Mo or a compound. In all 26 whole reactions that were checked against tabulated enthalpies (of metal halides, carbonyls and RuO₄), all four methods put the way from the gaseous precursor to the film too far uphill, by a mean 1.6 to 1.9 eV a molecule (47% to 57% of the mean size). Their spread doesn't show this error, and how it's shared among the steps is unknown."], "members": [{"member": "Al₃Ti(110)", "note": "It has a ring that lies on the slab, and holds its Ti by only one carbon, so it's well on the way to splitting.", "rev-vdW-DF2": 3.85, "r²SCAN+rVV10": 4.66, "optB88-vdW": 3.57, "RPBE": 7.29}, {"member": "γ-TiAl(110)", "rev-vdW-DF2": 3.69, "r²SCAN+rVV10": 4.43, "optB88-vdW": 3.39, "RPBE": 7.01}], "agreement": {"margin": 0.05, "all methods but RPBE": {"on_each_member's_sign": {"agree": 2, "disagree": 0}, "on_each_pair's_order": {"agree": 1, "disagree": 0}}, "all methods": {"on_each_member's_sign": {"agree": 2, "disagree": 0}, "on_each_pair's_order": {"agree": 1, "disagree": 0}}, "r²SCAN+rVV10 against rev-vdW-DF2": {"on_each_member's_sign": {"agree": 2, "disagree": 0}, "on_each_pair's_order": {"agree": 1, "disagree": 0}, "mean_difference": 0.775, "mean_absolute_difference_as_percent_of_the_mean_size": 20.6, "mean_absolute_difference_in_changes_between_members_as_percent_of_their_mean_size": 43.8}, "optB88-vdW against rev-vdW-DF2": {"on_each_member's_sign": {"agree": 2, "disagree": 0}, "on_each_pair's_order": {"agree": 1, "disagree": 0}, "mean_difference": -0.29, "mean_absolute_difference_as_percent_of_the_mean_size": 7.7, "mean_absolute_difference_in_changes_between_members_as_percent_of_their_mean_size": 12.5}, "RPBE against rev-vdW-DF2": {"on_each_member's_sign": {"agree": 2, "disagree": 0}, "on_each_pair's_order": {"agree": 1, "disagree": 0}, "mean_difference": 3.38, "mean_absolute_difference_as_percent_of_the_mean_size": 89.7, "mean_absolute_difference_in_changes_between_members_as_percent_of_their_mean_size": 75.0}}}]}